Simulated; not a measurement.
{"formula": "LuNiOsSi2", "space_group": "I-4m2", "property": "optical response and colour of a metal", "method": {"name": "r²SCAN", "program": "dft", "known_error": "In our tests on 21 metals, its reflectance near 633 nm missed the measured one by 4 percentage points in the median, but by 19 to 28 in copper, TiN and AuAl₂, and in an earlier test by 38 in VN."}, "notes": ["The spectrum is that of independent particles, without local fields or spin–orbit coupling. The free electrons' damping isn't calculated, but taken as 0.1 eV. The transitions between bands are smeared by 0.1 eV, and their lifetimes, which would smooth peaks and dips, are left out.", "A reflectance is a flat surface's at normal incidence, and the colour is that of its mirror reflection in daylight. They and ε are means over polarisations. The film is free-standing and has that mean ε, and the sunlight is AM1.5G. The sphere is far smaller than the wavelength, and a value for a range is a mean over photon energy.", "The lowest plasmon is taken as the first energy at which ε₁ rises through zero with an ε₂ under 2, or under 5 if that zero is sharp. The strongest peak of energy loss can lie far higher. Over 8 eV ε₁ often grazes zero, so the plasmon can be many eV wide, and another zero could have counted. Its energy hasn't been tested against measurement."], "values": {"unscreened_plasma_energy_of_free_electrons_eV": 4.37, "least_unscreened_plasma_energy_over_polarisations_eV": 3.9, "polarisation_of_plasmon_and_onset": "along c", "lowest_plasmon_eV": 18.49, "interband_onset_eV": null, "reflectance_percent": {"450 nm": 39, "550 nm": 55, "633 nm": 58, "650 nm": 59}, "permittivity_at_633_nm": {"ε1": -4.7, "ε2": 21}, "interband_ε2": {"0.5 eV": 31, "0.75 eV": 32, "1 eV": 33, "1.25 eV": 29, "1.5 eV": 23, "2 eV": 19, "3 eV": 10, "5 eV": 8.7}, "plasmonic_quality_−ε1/ε2_at_633_nm": 0.22, "colour_CIELAB": {"L*": 78, "a*": -2, "b*": 15, "C*": 15}, "sunlight_absorbed_by_an_opaque_piece_percent": 44, "daylight_through_a_10_nm_film_percent": 28, "width_of_hyperbolic_range_eV": 0.0, "absorption_of_a_small_sphere_in_water_um2_per_um3": {"400 to 700 nm": 19, "700 to 1350 nm": 5.0}, "mean_interband_ε2_from_800_to_2500_nm": 30}, "structure": {"cell": {"a": 3.921, "c": 9.905}, "sites": [["Lu", "2a", 0, 0, 0], ["Ni", "2c", 0, 0.5, 0.25], ["Os", "2d", 0, 0.5, 0.75], ["Si", "4e", 0, 0, 0.3787]], "relaxed_in": "r²SCAN", "starting_structure": "a calculated one, made by putting other elements into a structure from the Materials Project or the Crystallography Open Database and relaxing it with the learned potential PET-OMat"}, "ground_state": {"method": "r²SCAN", "program": "dft", "energy_above_hull_meV_per_atom": 2, "magnetic_order": "none"}, "notes_on_the_results": {"notes": ["The free electrons' plasma energy is 4.37 eV (3.9 across c and 5.2 along c). The plasmon is given for light polarised along c, where the crystal conducts best. That polarisation's ε₁ first rises through zero at 2.51 eV, but with an ε₂ of 6.2 that is too damped to count as a plasmon. The lowest zero that is sharp, or has little loss, is the plasmon at 18.49 eV.", "Up to 8 eV, the mean ε₂ of the transitions between bands has a local peak of 35 at 0.9 eV. For light polarised along c, the ε₂ of the transitions between bands is already over 1 at 0.3 eV, the lowest energy that is looked at, so no onset is given. A clear window, in which it stays under 1 just above the plasmon, is looked for only where the plasmon lies under 5 eV.", "At 633 nm, depending on the polarisation, it reflects 62% across c and 52% along c, a contrast of 10 points.", "The absorption of a small sphere of it in water has no strong, clear peak between 0.5 and 5 eV, but rises to 43 μm² per μm³ by 5 eV. The sphere's plasmon needs ε₁ near −3.5 and a small ε₂.", "From 0.67 eV to 1.82 eV, ε₁ is negative for one polarisation and positive for another, and that is the widest of several such stretches. But to count as hyperbolic it has to be larger in size than ε₂ in both, and no such range is 0.05 eV wide. Within that stretch it comes nearest at 0.88 eV, where ε is 12 + 31i across c and −22 + 49i along c."]}, "run_times": {"this_property": ["r²SCAN single point with independent-particle optics (5 atoms, 864 k-points, 73 bands, k·p interpolation between the k-points): 79 s on 4 vCPUs (Intel Xeon)."]}}